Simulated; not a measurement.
{"step": "NH2* → NH* + H*", "face": "TiN(100)", "about": "Part of a network of reactions for the thermal atomic layer deposition of TiN on itself. The slab was cut from the crystal at rev-vdW-DF2's lattice (a = 4.230 Å), and is 6.4 Å thick, with its lowest 50% of atoms held and N and Ti outermost. In rev-vdW-DF2 it had the lowest surface energy of 6 endings with the film's own formula, of 6 low-index faces that aren't polar, each in its smallest cell. In rev-vdW-DF2's tests of this slab with Cl, CO and an adatom, a finer k-mesh than the energies' moved an energy of adsorption by up to 0.03 eV (1.4%), a wider cell (where the site was the same) by 0.010 eV (0.5%), and more held layers by 0.12 eV (6.2%), where the percentages are of those energies' mean size. Its low work function can bring the program's warning of density in the vacuum, but 7.5 Å more vacuum moved the energies of NH₃, NH₂ and Br by under 0.001 eV (0.1% of their binding). Vibrations are taken on a rigid slab, so by the reduced mass the stretch of a bond to one of its N, other than H's, can be a quarter or more too low.", "method": "Plane-wave PAW DFT in our DFT code. rev-vdW-DF2 made the structures and vibrations, from starts that learned potentials proposed, and r²SCAN+rVV10, optB88-vdW and RPBE are single points on those structures. optB88-vdW is close kin to rev-vdW-DF2, so their agreement shows little, and RPBE has no dispersion, so it binds large fragments too weakly. A star marks what is adsorbed. Each fragment is alone in its cell on a clean face, where a film that grows is crowded and rough. Energies are electronic, with no zero-point energy unless they say so. The slab is Ti48N48, with its lowest 48 atoms held, in a cell of 1.07 nm² by 22.5 Å, with a dipole correction. Its k-mesh is 2×2 shifted for structures and 3×3 for energies, which are extrapolated from a Gaussian smearing of 0.2 eV. Each energy had a search for lower electronic states. rev-vdW-DF2's also tested for a magnet, and the other methods have spin only where it found one. Wavenumbers are with the slab held still, so by the reduced mass the stretch of a bond to one of its atoms is too low, by up to about half where that atom is much the lighter. Reactants and products are each at their lowest found, and apart, from runs that aren't among those timed here. Atoms count as bonded within 1.22 times the sum of their covalent radii plus 0.1 Å, and hollows of different stacking aren't told apart.", "search": "The learned potential PET-MAD began 18 scans and 40 guesses with the bonds half made, and refined the lowest, which it also tried at 24 other places. Another learned potential climbed from 32 copies of the lowest tops. DFT tried 1 of the lowest paths, and a lower one may exist. Moves between sites and conformers are taken to be faster than the step. One calculator jumped between all these structures, which is the likely cause of any warning on its trajectory's energy.", "known_errors": ["Against 15 barriers of small molecules on Ru, Rh, Ir and NiAl, derived from measurements (three are those of functionals that match molecular beams, one of them RPBE), the mean absolute error was 0.41 eV (46% of the mean size) in rev-vdW-DF2, 0.50 (55%) in r²SCAN+rVV10, 0.35 (39%) in optB88-vdW and 0.16 (18%) in RPBE. On average rev-vdW-DF2 put the 7 from the gas 0.56 eV (77%) too low, the 5 splittings on the surface 0.29 eV (31%) too low and the 3 recombinations 0.28 eV (22%) too high. In rev-vdW-DF2, 29 differences between them of over 0.2 eV (0.87 on average) were 58% off, and 86% had the right sign. So rev-vdW-DF2 missed our pass mark (0.2 eV and 25%, with differences under 50% off and 85% right in sign). RPBE met it. Trends between faces are barely tested. No measured case had a halogen, a precursor or a large ligand, or was on Mo or a silicide.", "A random 162 steps were searched again on PET-MAD alone, about three times as hard and from another seed. In rev-vdW-DF2 its top was over 0.1 eV lower (about 14% of a typical barrier) in 24, and that much higher in 11. Only 10 of the lower ones were converged saddles that lead to the products, and those were at most 0.5 eV lower.", "As a test of the program alone, VASP made r²SCAN+rVV10 single points on the same structures for 1099 steps of smaller fragments without spin. Its barriers differed from our DFT code's by a mean 0.004 eV (0.6% of their mean size), and by at most 0.03."], "outcome": "The top is a saddle that was converged on DFT's forces, with a negative curvature along its mode. DFT relaxations from its two sides gave the structures before and after it. Those could stop at 0.05 eV/Å, so either may be a shelf and no true minimum.", "top_above_the_reactants_eV": {"rev-vdW-DF2": 1.61, "r²SCAN+rVV10": 1.67, "optB88-vdW": 1.65, "RPBE": 1.68, "range": "0.07 eV, 4% of their mean size (0.06 eV without RPBE)"}, "reaction_energy_eV": {"rev-vdW-DF2": 1.2, "r²SCAN+rVV10": 1.07, "optB88-vdW": 1.07, "RPBE": 1.09, "range": "0.13 eV, 12% of their mean size (0.13 eV without RPBE)", "signs": "agree"}, "rates": {"about": "By transition-state theory, at kT/h over the highest in free energy of the top and the two sides, with no tunnelling, diffusion or count of equivalent paths. Where two fragments meet, a constant is per site, and is to be multiplied by both coverages. The adsorbate's atoms vibrate harmonically on a rigid slab, with imaginary modes and those under 50 cm⁻¹ raised to that, which understates the entropy of what is loosely bound.", "°C": [200, 300, 400], "forward": {"rev-vdW-DF2_zero_point_change_to_the_top_eV": -0.13, "rev-vdW-DF2_prefactor_over_the_top_at_300_°C_per_s": "2.1e+12", "log10_rate_constant_per_s": {"rev-vdW-DF2": [-3.4, -0.6, 1.3], "r²SCAN+rVV10": [-4.0, -1.2, 0.8], "optB88-vdW": [-3.9, -1.1, 0.9], "RPBE": [-4.2, -1.3, 0.7], "range": [0.8, 0.7, 0.6], "range_without_RPBE": [0.6, 0.6, 0.5]}}, "backward": {"rev-vdW-DF2_zero_point_change_to_the_top_eV": 0.01, "rev-vdW-DF2_prefactor_over_the_top_at_300_°C_per_s": "3.8e+12", "log10_rate_constant_per_s": {"rev-vdW-DF2": [8.1, 8.9, 9.4], "r²SCAN+rVV10": [6.0, 7.2, 8.0], "optB88-vdW": [6.2, 7.3, 8.1], "RPBE": [6.2, 7.3, 8.1], "range": [2.1, 1.7, 1.4], "range_without_RPBE": [2.1, 1.7, 1.4]}}}, "in_rev-vdW-DF2": {"apart": {"NH2*": "N to 1 Ti", "H*": "H to 1 Ti", "NH*": "N to 1 Ti"}, "along_the_path": {"before": {"eV_against_the_top_on_the_structures_mesh": -1.63, "parting_N1–H2_Å": 1.02, "bonded": "N to 1 Ti"}, "top": {"eV_against_the_top_on_the_structures_mesh": 0.0, "parting_N1–H2_Å": 1.49, "bonded": "N to 1 Ti; H to 1 N and 1 Ti"}, "after": {"eV_against_the_top_on_the_structures_mesh": -0.17, "parting_N1–H2_Å": 2.17, "bonded": "N to 1 Ti; H to 1 N"}}, "at_the_top": {"bonds_to_the_slab_Å": {"N1–Ti(s)": [1.78], "H2–N(s)": [1.24], "H2–Ti(s)": [1.93]}, "own_bonds_Å": {"N1–H3": 1.02}, "bader_charge_e": -0.48, "bader_charges_e": {"N1": -1.23, "H2": 0.39, "H3": 0.35}, "work_function_eV": {"clean": 3.17, "with_it": 3.34}, "d_band_centre_of_the_bonded_atoms_when_clean_eV": 0.79, "largest_move_of_a_slab_atom_Å": 0.47, "wavenumbers_cm-1": "1201i 173 335 385 551 720 914 1583 3480", "structure_Å": "N1 0.00 0.00 2.02; H2 -0.24 1.19 1.16; H3 -0.05 0.25 3.00; Ti(s) 0.10 -0.50 0.31; N(s) -0.34 1.72 0.05"}}, "run_times": ["a search for a fragment's poses with the learned potential PET-MAD (99 atoms): 153 s on 16 vCPUs (Intel Xeon).", "a search for a step's saddles with the learned potential PET-MAD (99 atoms): 576 s on 16 vCPUs (Intel Xeon).", "rev-vdW-DF2 search for a saddle and its ends in our DFT code, with the learned potential PET-MAD choosing the steps (99 atoms): 255 s on 16 vCPUs (AMD EPYC).", "rev-vdW-DF2 relaxation of a slab in our DFT code (96 atoms): 72 s on 16 vCPUs (Intel Xeon).", "rev-vdW-DF2 single point on a slab in our DFT code, with a search for lower electronic states, 3 runs (96 to 99 atoms): 50 to 317 s each on 16 vCPUs (AMD EPYC, Intel Xeon).", "r²SCAN+rVV10 single point on a slab in our DFT code, with a search for lower electronic states, 2 runs (96 to 99 atoms): 131 to 315 s each on 16 vCPUs (AMD EPYC).", "optB88-vdW single point on a slab in our DFT code, with a search for lower electronic states, 2 runs (96 to 99 atoms): 53 to 105 s each on 16 vCPUs (Intel Xeon).", "RPBE single point on a slab in our DFT code, with a search for lower electronic states, 2 runs (96 to 99 atoms): 37 to 47 s each on 16 vCPUs (AMD EPYC, Intel Xeon).", "searches for saddles and their ends with a learned potential, and not DFT (99 atoms): 14 s on one shared H100.", "rev-vdW-DF2 force constants of an adsorbate by finite differences in our DFT code (99 atoms): 579 s on 16 vCPUs (Intel Xeon)."]}